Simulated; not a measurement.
{"formula": "NbV2Mo2", "space_group": "R-3m", "property": "Bader charges", "method": {"name": "r²SCAN, with Bader's analysis of the density", "program": "our DFT code", "known_error": "In our tests on over 100 crystals, our DFT code's and VASP's mean charges of an element differed by 0.01 e in the median, and by about 0.3 e at most, in perchlorates, where our DFT code's match a calculation with all the electrons."}, "notes": ["A Bader charge is not an oxidation state: in a salt it's usually smaller, and in an alloy it also counts how the atoms share the space.", "Our own script averages the atoms' charges, and gives any maximum of the density on a bond between two like atoms of a non-metal or metalloid to those atoms.", "Electrons between the atoms, as in an electride, count as an atom's unless the density has a maximum there."], "structure": {"cell": {"a": 4.348, "c": 13.849}, "sites": [["Nb", "3a", 0, 0, 0], ["V", "6c", 0, 0, 0.2038], ["Mo", "6c", 0, 0, 0.4043]], "relaxed_in": "r²SCAN", "starting_structure": "a calculated one from the Alexandria database"}, "values": {"mean_charges_e": {"Nb": 0.41, "V": 0.53, "Mo": -0.73}, "mean_basin_volumes_Å3": {"Nb": 15.3, "V": 11.8, "Mo": 18.3}}, "ground_state": {"method": "r²SCAN", "program": "our DFT code", "energy_above_hull_meV_per_atom": 32, "magnetic_order": "none"}, "run_times": {"this_property": ["Our DFT code, r²SCAN single point with Bader charges (5 atoms, 1,600 k-points): 20 s on 4 vCPUs (AMD EPYC)."]}}